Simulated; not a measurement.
{"formula": "Ca2MgAsP", "space_group": "Cmc2_1", "property": "electric field gradients and quadrupole couplings", "method": {"name": "r²SCAN", "program": "dft", "known_error": "In our tests on 74 crystals, 83 quadrupole couplings of various elements lay typically 10% from the measured ones, and within 25% four times in five, though small ones can be far off."}, "notes": ["The gradients are for atoms at rest. Vzz is the tensor's principal value of largest size. A coupling is the size of eQVzz/h, for the isotope's tabulated quadrupole moment Q (Stone, IAEA, INDC(NDS)-0833, 2021). A site's number counts its element's sites in the structure's order.", "The remaining notes are on the crystal's structure and ground state.", "The gap in r²SCAN is typically 20 to 30% too narrow, by our tests."], "values": {"sites": {"Ca1": {"Vzz_1e21_V_per_m2": 1.8, "asymmetry": 0.04, "isotope": "43Ca", "quadrupole_coupling_size_MHz": 1.78, "highest_NQR_line_MHz": 0.381}, "Ca2": {"Vzz_1e21_V_per_m2": 2.23, "asymmetry": 0.25, "isotope": "43Ca", "quadrupole_coupling_size_MHz": 2.2, "highest_NQR_line_MHz": 0.468}, "Mg": {"Vzz_1e21_V_per_m2": 0.89, "asymmetry": 0.54, "isotope": "25Mg", "quadrupole_coupling_size_MHz": 4.3, "highest_NQR_line_MHz": 1.23}, "As": {"Vzz_1e21_V_per_m2": 4.56, "asymmetry": 0.61, "Vzz_axis": "at 57° to its shortest bond (to Mg)", "isotope": "75As", "quadrupole_coupling_size_MHz": 34.3, "highest_NQR_line_MHz": 18.2}, "P": {"Vzz_1e21_V_per_m2": 1.97, "asymmetry": 0.03}}}, "structure": {"cell": {"a": 4.247, "b": 16.158, "c": 7.083}, "sites": [["Ca", "4a", 0, 0.033, 0], ["Ca", "4a", 0, 0.1985, 0.3265], ["Mg", "4a", 0, 0.4036, 0.1537], ["As", "4a", 0, 0.1766, 0.7508], ["P", "4a", 0, 0.4411, 0.7929]], "relaxed_in": "r²SCAN", "starting_structure": "a calculated one from the Open Quantum Materials Database"}, "ground_state": {"method": "r²SCAN", "program": "dft", "energy_above_hull_meV_per_atom": 11, "magnetic_order": "none"}, "notes_on_the_results": {"notes": ["By Löwdin's projections, As's p orbital along the axis of Vzz holds 1.50 electrons, and the two across it 1.54 each on average. These counts move charge from anions to cations, so they compare only between sites with like neighbours, and to about 0.03 electron. In our tests an imbalance of under 0.2 electron followed the gradient poorly.", "The remaining notes are on the crystal's structure and ground state.", "The crystal lies 11 meV per atom above another structure of this formula, one from OQMD in space group Cmc2_1 too but with its atoms arranged differently."]}, "run_times": {"this_property": ["r²SCAN single point with electric field gradients (10 atoms, 162 k-points): 21 s on 4 vCPUs (AMD EPYC).", "r²SCAN single point (10 atoms, 162 k-points): 26 s on 4 vCPUs (AMD EPYC).", "Together these used 3.1 vCPU-minutes."]}}